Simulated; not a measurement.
{"formula": "Y5Mg24", "space_group": "I-43m", "property": "surface energy and work function", "of": {"face": "(1 0 0)", "termination": "2 Mg, with 2 Y at 0.35 Å beneath it as cut"}, "method": {"name": "r²SCAN on a slab", "program": "dft", "known_error": "In our r²SCAN tests on four faces of Fe and Ni, work functions were 0.25 to 1.0 eV too low, and Fe's mean surface energy matched measurement; other magnets' are untested."}, "notes": ["The slab was started in the crystal's magnetic order, and no other was tried at the face.", "The surface stress is rough: in our test on one face of a metal, it went from 0.8 to 1.9 N/m with the mesh and the thickness.", "The cut breaks 25.3 Y–Mg (3.23 to 3.65 Å) and 18.9 Mg–Mg (3.04 to 3.35 Å) bonds per nm², for the two new faces together.", "The slab is bare and stoichiometric. A learned potential (PET-OMat) chose its cut and starting positions, from which r²SCAN relaxed it. A reconstruction may have been missed, and no other thickness was tried."], "caution": "The crystal's structure or ground state is in some doubt; see the notes after the results.", "values": {"surface_energy_J_per_m2": 0.97, "work_function_eV": 3.45, "tensile_surface_stress_averaged_over_directions_N_per_m": 0.4, "outer_atoms_move_out_from_slab_middle_A": {"Mg": 0.0}}, "structure": {"cell": {"a": 11.255}, "sites": [["Y", "2a", 0, 0, 0], ["Y", "8c", 0.1876, 0.1876, 0.1876], ["Mg", "24g", 0.09, 0.09, 0.7189], ["Mg", "24g", 0.1438, 0.1438, 0.4683]], "relaxed_in": "r²SCAN", "starting_structure": "a calculated one from the Materials Project", "slab": {"atoms": 58, "thickness_A": 11.3, "surface_cell": {"a": 11.26, "b": 11.26, "gamma": 90.0}}}, "ground_state": {"method": "r²SCAN", "program": "dft", "energy_above_hull_meV_per_atom": 10, "magnetic_order": "ferromagnetic", "kind_of_order_is_decided_in_this_method": false}, "notes_on_the_results": {"notes": ["Another cut of this face gives 0.89 J/m², as the mean of its two sides.", "Another cut of this face gives 0.91 J/m², as the mean of its two sides.", "The remaining notes are on the crystal's structure and ground state.", "The magnetic order is undecided, since the lowest states are too close to rank with confidence. DFT often gives a metal weak moments that the real one lacks, so this one's may not be real."]}, "run_times": {"this_property": ["The learned potential PET-OMat, first guess at the structure, which DFT may not use (29 atoms): 8 s on 4 vCPUs (AMD EPYC).", "The learned potential PET-OMat, screening and relaxations of candidate slabs, 4 runs: from 72 s (at most 96 atoms, 1 face) to 2.1 min (at most 96 atoms, 4 faces) on 16 vCPUs (AMD EPYC), summing to 6.9 min.", "r²SCAN relaxation in a fixed cell, 4 runs (spin-polarised, cell with vacuum): from 6.1 min (58 atoms, 16 k-points, 4 steps) to 38 min (87 atoms, 12 k-points, 4 steps) on 16 vCPUs (Intel Xeon), summing to 63 min.", "r²SCAN relaxation in a fixed cell, 2 runs (spin-polarised, cell with vacuum): 12 s (58 atoms, 16 k-points, 4 steps) and 27 s (87 atoms, 12 k-points, 5 steps) on one H100 GPU.", "r²SCAN single point, 7 runs (spin-polarised): from 6.2 min (58 atoms, 25 k-points, cell with vacuum) to 34 min (87 atoms, 24 k-points, cell with vacuum) on 16 vCPUs, summing to 94 min.", "r²SCAN single point, 2 runs (spin-polarised): 10 s (58 atoms, 25 k-points, cell with vacuum) and 23 s (29 atoms, 360 k-points) on one H100 GPU.", "Together these used 44 vCPU-hours and 71 s of an H100.", "These runs were for 6 cuts of its faces together."]}}